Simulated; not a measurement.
{"formula": "Al2SiS", "space_group": "I-42d", "property": "second-order optical susceptibility", "method": {"name": "r²SCAN perturbation theory to third order, for the electrons at low frequency with the ions held", "program": "The DFT code, with our own scripts for the figures over directions", "known_error": "In our tests on CdTe, ZnGeP₂, GaAs and ZnO, whose gaps in r²SCAN are under 1.5 eV, the largest entries were 1.2, 1.2, 1.35 and 3.2 times those measured with infrared light (ZnO's by Zu et al., arXiv:2304.14532), and a smaller entry was far rougher."}, "notes": ["The response has local fields but no excitons, and keeps r²SCAN's own gap, which is about 1.5 eV on its k-mesh, though a mesh can miss the band edges.", "d is half of χ⁽²⁾, in Voigt's notation with x, y and z along a, b and c. Symmetry, and Kleinman's at low frequency, gives the entries that aren't listed, and all change sign in the inverted crystal.", "A powder's d is Kurtz and Perry's root mean square over orientations, which ignores phase matching. The largest d is a size, without its sign.", "A direction in square brackets is a lattice vector's.", "The remaining notes are on the crystal's structure and ground state.", "The gap in r²SCAN is typically 20 to 30% too narrow, by our tests."], "structure": {"cell": {"a": 5.545, "c": 11.265}, "sites": [["Al", "8d", 0.2469, 0.25, 0.125], ["Si", "4a", 0, 0, 0], ["S", "4b", 0, 0, 0.5]], "relaxed_in": "r²SCAN", "starting_structure": "a calculated one from the Alexandria database"}, "values": {"powder_d_pm_per_V": 25.9, "largest_d_with_pump_and_harmonic_polarised_alike_pm_per_V": 35.4, "light_polarised_for_that_d": "along [221]", "d_pm_per_V": {"d14": -30.7}, "refractive_indices_for_light_polarised": {"across c": 2.917, "along c": 3.012}, "miller_ratio_pm_per_V": 0.057}, "ground_state": {"method": "r²SCAN", "program": "dft", "energy_above_hull_meV_per_atom": 77, "magnetic_order": "none"}, "notes_on_the_results": {"notes": ["Miller's ratio is the powder's d over the cube of the mean linear susceptibility. The run bounds its own numerical error at 0.02 pm/V in an entry of d."]}, "run_times": {"this_property": ["r²SCAN DFPT Raman tensors and χ⁽²⁾ with their ground state (8 atoms, 4×4×4 k-mesh, 8×8×8 k-mesh for the density and further k-points of its own for the field's response): 75 s on 16 vCPUs (AMD EPYC)."]}}